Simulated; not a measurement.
{"formula": "Sr8Cu3In4N5", "space_group": "Immm", "property": "Bader charges", "method": {"name": "r²SCAN, with Bader's analysis of the density", "program": "our DFT code", "known_error": "In our tests on over 100 crystals, our DFT code's and VASP's mean charges of an element differed by 0.01 e in the median, and by about 0.3 e at most, in perchlorates, where our DFT code's match a calculation with all the electrons."}, "notes": ["Sites are numbered by element in the order of the structure's list, and are given only where an element's atoms differ by 0.05 e or more.", "A Bader charge is not an oxidation state: in a salt it's usually smaller, and in an alloy it also counts how the atoms share the space.", "Our own script averages the atoms' charges, and gives any maximum of the density on a bond between two like atoms of a non-metal or metalloid to those atoms.", "Electrons between the atoms, as in an electride, count as an atom's unless the density has a maximum there."], "values": {"mean_charges_e": {"Sr": 1.38, "Cu": 0.12, "In": -0.66, "N": -1.75}, "charges_of_unlike_sites_e": {"Cu1": 0.18, "Cu2": 0.09, "In1": -0.61, "In2": -0.72, "N1": -1.66, "N2": -1.77}, "mean_basin_volumes_Å3": {"Sr": 19.8, "Cu": 19.4, "In": 35.9, "N": 17.6}}, "structure": {"cell": {"a": 3.819, "b": 12.393, "c": 18.948}, "sites": [["Sr", "8l", 0, 0.3482, 0.4019], ["Sr", "8l", 0, 0.352, 0.2109], ["Cu", "2a", 0, 0, 0], ["Cu", "4i", 0, 0, 0.1924], ["In", "4g", 0, 0.35, 0], ["In", "4i", 0, 0, 0.4177], ["N", "2b", 0, 0.5, 0.5], ["N", "8l", 0, 0.1506, 0.1944]], "relaxed_in": "r²SCAN", "starting_structure": "a measured one from the Crystallography Open Database"}, "ground_state": {"method": "r²SCAN", "program": "our DFT code", "energy_above_hull_meV_per_atom": 0, "magnetic_order": "none"}, "run_times": {"this_property": ["Our DFT code, r²SCAN single point with Bader charges (20 atoms, 216 k-points): 24 s on 16 vCPUs (AMD EPYC)."]}}